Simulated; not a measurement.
{"formula": "C7H7NO2S", "space_group": "P2_1/c", "property": "band gap", "method": {"name": "HSE06, without phonons or spin–orbit coupling, but for the values that name the coupling", "program": "dft", "known_error": ""}, "notes": ["Coordinates of k are in the reciprocal axes of the conventional cell."], "structure": {"cell": {"a": 6.62, "b": 16.354, "c": 7.78, "beta": 122.11}, "sites": [["C", "4e", 0.0942, 0.1116, 0.2504], ["C", "4e", 0.1651, 0.672, 0.9592], ["C", "4e", 0.2483, 0.0763, 0.184], ["C", "4e", 0.2876, 0.5697, 0.7963], ["C", "4e", 0.3315, -0.0014, 0.2083], ["C", "4e", 0.3246, 0.7036, 0.9147], ["C", "4e", 0.3924, 0.6461, 0.8209], ["H", "4e", 0.0958, 0.6023, 0.3613], ["H", "4e", 0.1357, 0.0827, 0.392], ["H", "4e", 0.0802, 0.7035, 0.0264], ["H", "4e", 0.1255, 0.1771, 0.2769], ["H", "4e", 0.3892, 0.7658, 0.9481], ["H", "4e", 0.4461, 0.5143, 0.6509], ["H", "4e", 0.4851, 0.1581, 0.7284], ["O", "4e", 0.2244, 0.1995, 0.0338], ["O", "4e", 0.461, 0.1084, 0.0325], ["N", "4e", 0.3165, 0.1309, 0.0782], ["S", "4e", 0.1003, 0.5721, 0.8898]], "relaxed_in": "r²SCAN+rVV10", "starting_structure": "a measured one from the Crystallography Open Database"}, "values": {"band_gap_eV": 2.8, "gap_type": "direct", "valence_top_at": "Γ", "conduction_bottom_at": "Γ", "least_direct_gap_eV": 2.8, "band_gap_with_spin_orbit_eV": 2.8}, "ground_state": {"method": "r²SCAN+rVV10", "program": "dft", "energy_above_hull_meV_per_atom": 399, "band_gap_eV": 2.15, "magnetic_order": "none"}, "notes_on_the_results": {"notes": ["The conduction bands are as low at the zone-boundary point k = (0.5, 0.5, 0), to within 0.01 eV.", "Spin–orbit coupling doesn't change the gap in r²SCAN on this structure, and so is taken not to change HSE06's.", "The remaining notes are on the crystal's structure and ground state.", "Its volume ends 9% smaller than in the measured structure from which it began. The calculation leaves out thermal and zero-point expansion."]}, "run_times": {"this_property": ["HSE06 single point with band energies (72 atoms, 12 k-points, bands at 7 k-points): 29 s on 32 vCPUs (Intel Xeon).", "r²SCAN single point, 2 runs (72 atoms): 7 s (16 k-points) and 13 s (60 k-points) on 16 vCPUs (AMD EPYC).", "r²SCAN single point with band energies, 3 runs (72 atoms, 16 k-points): from 10 s (bands at 10 k-points) to 17 s (bands at 52 k-points) on 16 vCPUs (AMD EPYC), summing to 39 s.", "r²SCAN+SOC single point with band energies (72 atoms, 16 k-points, with a search for the band edges over many further k-points): 47 s on 16 vCPUs (AMD EPYC).", "Together these used 44 vCPU-minutes.", "Of these, the runs added for a study of the band edges with spin–orbit coupling (methods run: r²SCAN, r²SCAN+SOC) used 28 vCPU-minutes.", "A calculation may also rest on runs that weren't added for it."]}}